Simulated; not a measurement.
{"formula": "Y3Rh9Sn3Ge2", "space_group": "P-62m", "property": "optical response and colour of a metal", "method": {"name": "r²SCAN", "program": "dft", "known_error": "In our tests on 21 metals, its reflectance near 633 nm missed the measured one by 4 percentage points in the median, but by 19 to 28 in copper, TiN and AuAl₂, and in an earlier test by 38 in VN."}, "notes": ["The spectrum is that of independent particles, without local fields or spin–orbit coupling. The free electrons' damping isn't calculated, but taken as 0.1 eV. The transitions between bands are smeared by 0.1 eV, and their lifetimes, which would smooth peaks and dips, are left out.", "A reflectance is a flat surface's at normal incidence, and the colour is that of its mirror reflection in daylight. They and ε are means over polarisations. The film is free-standing and has that mean ε, and the sunlight is AM1.5G. The sphere is far smaller than the wavelength, and a value for a range is a mean over photon energy.", "The lowest plasmon is taken as the first energy at which ε₁ rises through zero with an ε₂ under 2, or under 5 if that zero is sharp. The strongest peak of energy loss can lie far higher. Over 8 eV ε₁ often grazes zero, so the plasmon can be many eV wide, and another zero could have counted. Its energy hasn't been tested against measurement."], "structure": {"cell": {"a": 9.744, "c": 3.557}, "sites": [["Y", "3f", 0.3972, 0, 0], ["Rh", "3g", 0.163, 0, 0.5], ["Rh", "6k", 0.181, 0.7033, 0.5], ["Sn", "3f", 0.7611, 0, 0], ["Ge", "2c", "1/3", "2/3", 0]], "relaxed_in": "r²SCAN", "starting_structure": "a guess, made by putting other elements into another crystal's structure, and relaxing or resizing it with learned potentials"}, "values": {"unscreened_plasma_energy_of_free_electrons_eV": 2.44, "least_unscreened_plasma_energy_over_polarisations_eV": 1.52, "polarisation_of_plasmon_and_onset": "along c", "lowest_plasmon_eV": 12.8, "interband_onset_eV": null, "reflectance_percent": {"450 nm": 47, "550 nm": 52, "633 nm": 56, "650 nm": 56}, "permittivity_at_633_nm": {"ε1": -0.96, "ε2": 21}, "interband_ε2": {"0.5 eV": 54, "0.75 eV": 43, "1 eV": 43, "1.25 eV": 37, "1.5 eV": 27, "2 eV": 20, "3 eV": 13, "5 eV": 11}, "plasmonic_quality_−ε1/ε2_at_633_nm": 0.05, "colour_CIELAB": {"L*": 78, "a*": 1, "b*": 6, "C*": 6}, "sunlight_absorbed_by_an_opaque_piece_percent": 44, "daylight_through_a_10_nm_film_percent": 26, "width_of_hyperbolic_range_eV": 0.0, "absorption_of_a_small_sphere_in_water_um2_per_um3": {"400 to 700 nm": 16, "700 to 1350 nm": 4.5}, "mean_interband_ε2_from_800_to_2500_nm": 40}, "ground_state": {"method": "r²SCAN", "program": "dft", "energy_above_hull_meV_per_atom": 0, "magnetic_order": "none"}, "notes_on_the_results": {"notes": ["The free electrons' plasma energy is 2.44 eV (1.5 across c and 3.6 along c). The plasmon is given for light polarised along c, where the crystal conducts best. That polarisation's ε₁ first rises through zero at 0.61 eV, but with an ε₂ of 67 that is too damped to count as a plasmon. The lowest zero that is sharp, or has little loss, is the plasmon at 12.80 eV.", "For light polarised along c, the ε₂ of the transitions between bands is already over 1 at 0.3 eV, the lowest energy that is looked at, so no onset is given. A clear window, in which it stays under 1 just above the plasmon, is looked for only where the plasmon lies under 5 eV.", "At 633 nm, by axis, ε is 4.3 + 20i across c and −12 + 21i along c. Depending on the polarisation, it reflects 51% across c and 67% along c, a contrast of 16 points.", "The absorption of a small sphere of it in water has no strong, clear peak between 0.5 and 5 eV, but rises to 46 μm² per μm³ by 5 eV. The sphere's plasmon needs ε₁ near −3.5 and a small ε₂.", "From 1.15 eV to 3.01 eV, ε₁ is negative for one polarisation and positive for another, and that is the widest of several such stretches. But to count as hyperbolic it has to be larger in size than ε₂ in both, and no such range is 0.05 eV wide. Within that stretch it comes nearest at 1.80 eV, where ε is 5.1 + 21i across c and −8.8 + 25i along c."]}, "run_times": {"this_property": ["r²SCAN single point with independent-particle optics (17 atoms, 300 k-points, 277 bands, k·p interpolation between the k-points): 3.6 min on 4 vCPUs (AMD EPYC)."]}}